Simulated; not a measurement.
{"formula": "Sr2NiWO6", "space_group": "C2/m", "property": "magnetic ordering temperature, exchange couplings and magnons", "method": {"name": "r²SCAN+U (U = 2.4 eV on Ni and 3 eV on W) fit to collinear orders' energies, with a classical Monte Carlo", "program": "The DFT code and UppASD 6.0.2", "known_error": "On oxides and fluorides with a U it was mostly too low, and came within a quarter of the measured ordering temperature for 7 of 9 in our first test but only 1 of 11 in a second, where it gave 0.1 to 2 times the measured one, and it was far too high for a ferromagnetic iodide."}, "notes": ["The couplings are from the energies of collinear orders, with the relaxed crystal held. 18 runs were made, in cells of up to 40 atoms. The k-meshes have 16 to 36 points.", "The magnons are from linear spin-wave theory without anisotropy.", "The Curie–Weiss temperature is much rougher than an ordering temperature, and can have the wrong sign where couplings compete.", "A coupling's neighbours are the number of such pairs that an atom of its first site has, on average.", "With the same couplings, quantum spins S would have mean-field and Curie–Weiss temperatures (S + 1)/S times as large as these classical ones.", "With a U the couplings and magnons may still be too strong. Classical spins order too low, which can hide that in the temperature.", "The values leave out spin–orbit coupling.", "The remaining notes are on the crystal's structure and ground state.", "In our tests on oxides of divalent Mn or Ni, the gap in r²SCAN with a U was mostly too narrow, by up to 1.8 eV.", "r²SCAN+U can choose the wrong magnetic order, or give one to a crystal that really has none."], "structure": {"cell": {"a": 9.658, "b": 5.571, "c": 5.615, "beta": 125.49}, "sites": [["Sr", "4i", 0.2506, 0, 0.7481], ["Ni", "2a", 0, 0, 0], ["W", "2d", 0, 0.5, 0.5], ["O", "4i", 0.2592, 0, 0.2081], ["O", "8j", 0.0267, 0.258, 0.2868]], "relaxed_in": "r²SCAN+U (U = 2.4 eV on Ni and 3 eV on W)", "starting_structure": "a calculated one from the Alexandria database"}, "values": {"neel_temperature_K": 36, "mean_field_temperature_K": 48, "curie_weiss_temperature_K": -52, "model_keeps_the_order": true, "magnon_bandwidth_meV": 13, "fastest_magnon_speed_km_per_s": 9.1, "mean_spins_with_what_they_induce_μB": {"Ni": 2.0}, "chief_couplings": [{"pair": "Ni–Ni", "distance_Å": 5.58, "neighbours": 4, "spins": "opposed", "J_meV": -0.11}, {"pair": "Ni–Ni", "distance_Å": 5.58, "neighbours": 4, "spins": "parallel", "J_meV": -0.1}, {"pair": "Ni–Ni", "distance_Å": 5.58, "neighbours": 2, "spins": "parallel", "J_meV": -0.06}, {"pair": "Ni–Ni", "distance_Å": 5.62, "neighbours": 2, "spins": "opposed", "J_meV": -0.12}, {"pair": "Ni–Ni", "distance_Å": 7.86, "neighbours": 2, "spins": "opposed", "J_meV": -2.0}, {"pair": "Ni–Ni", "distance_Å": 7.91, "neighbours": 4, "spins": "opposed", "J_meV": -2.09}]}, "measured": ["The measured magnetic order is antiferromagnetic, collinear, of type II, k = (1/2, 0, 1/2), at 1.5 K, by neutron diffraction, on a powder, for the crystal whose published structure has space group I4/m (Su et al., arXiv:2303.14370, 2023).", "The measured Néel temperature is 56 K, from the magnetic susceptibility, on a polycrystal, for the crystal whose published structure has space group I4/m (Su et al., arXiv:2303.14370, 2023).", "The measured Weiss temperature is −92.8 K, fitted from 200 to 300 K, from the magnetic susceptibility, on a polycrystal, for the crystal whose published structure has space group I4/m (Su et al., arXiv:2303.14370, 2023).", "Another published value of the Weiss temperature is −175 K, for the crystal whose published structure has space group I4/m (quoted by Thompson et al., arXiv:1312.6553, 2013).", "A real order can be non-collinear, or repeat over a longer distance than any of the few arrangements that are calculated.", "A measured Weiss temperature is the intercept of a fit, and depends on the range that is fitted and on the crystal field as well as on the exchange.", "Measured on Sr2NiWO6 (double perovskite, I4/m): Curie-Weiss temperature -175 K.", "Measured on Sr2NiWO6 (I4/m): Curie-Weiss temperature -92.8 K (fitted from 200 to 300 K, from the magnetic susceptibility, on a polycrystal).", "Measured on Sr2NiWO6 (I4/m): Néel temperature 54 K (bulk form).", "Measured on Sr2NiWO6 (I4/m): Néel temperature 54 K (bulk material).", "Measured on Sr2NiWO6 (B-site ordered perovskite, I4/m): Néel temperature 54 K."], "ground_state": {"method": "r²SCAN+U", "program": "dft", "energy_above_hull_meV_per_atom": 0, "magnetic_order": "antiferromagnetic"}, "notes_on_the_results": {"notes": ["They are fitted to E = −Σ J e·e over pairs of unit vectors, so a positive J favours parallel spins. There are 6 couplings, out to 7.9 Å, which take in those of longer bonds. The fit misses the energies by 0.05 meV per spin, where those energies span 13 meV per spin.", "All of one atom's couplings add up to: Ni +12.5 meV. In such a sum each counts as positive where it favours this order. In the model, parallel spins lie 13 meV per spin above this order, with the structure held.", "In the model this order is stable against every small turn, so no spiral, canting or other order lies lower."]}, "run_times": {"this_property": ["r²SCAN+U single point, 6 runs (20 atoms, spin-polarised): from 17 s (32 k-points) to 21 s (36 k-points) on 4 vCPUs (AMD EPYC), summing to 1.9 min.", "r²SCAN+U single point, 12 runs (spin-polarised): from 9 s (20 atoms, 32 k-points) to 28 s (40 atoms, 18 k-points) on 16 vCPUs, summing to 3.0 min.", "UppASD, classical Heisenberg Monte Carlo temperature scan with the model's ground state and spin waves (2 spins and 18 couplings per cell, supercells of some thousands of spins): 31 s on 16 vCPUs (AMD EPYC).", "Together these used 64 vCPU-minutes."]}}